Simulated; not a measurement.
{"formula": "Cu3Ag", "space_group": "P4/nmm", "property": "orbital make-up of the electronic states", "method": {"name": "r²SCAN, with Löwdin's projections of the states", "program": "our DFT code", "known_error": "In our tests on 61 crystals, our DFT code and VASP agreed within 0.05 eV on a centre and 1 point on a share nine times in ten, but another choice of orbitals often changes a share by 10 to 60% of itself, and typically moves a centre by 0.1 eV, or by 0.3 for an early metal's d and 0.7 for a metal's p."}, "notes": ["Our DFT code projects the states on free atoms' orbitals, made orthogonal by Löwdin's method, and our own script averages over energy, so counts and shares are approximate.", "A shell's centre is the mean energy of the middle 80% of its filled states, over all its element's atoms, and its marks are the means around their 10% and 90% points. Its count includes its share of the bonds, so a formally empty shell has one too.", "Energies are from the Fermi level, and states are counted down to −12 eV. A shell may have gaps between its marks, so its centre is a mean and needn't be a level. Weight in a distant band can pull a mark far out, and the centre too.", "Densities of states are of both spins, and are converged to about 5%, except beside narrow peaks and in dips. Those at the Fermi level are averaged over about 0.1 eV, so beside a steep edge they take in its tail."], "caution": "Some of these results are doubtful; see the notes after them.", "structure": {"origin_choice": 2, "cell": {"a": 2.719, "c": 14.004}, "sites": [["Cu", "2c", 0.25, 0.25, 0.0561], ["Cu", "2c", 0.25, 0.25, 0.3312], ["Cu", "2c", 0.25, 0.25, 0.5561], ["Ag", "2c", 0.25, 0.25, 0.8064]], "relaxed_in": "r²SCAN", "starting_structure": "a calculated one from the Open Quantum Materials Database"}, "values": {"filled_shells": {"Cu 3d": {"electrons_per_atom": 9.8, "centre_eV": -2.84, "lower_mark_eV": -4.4, "upper_mark_eV": -1.8}, "Ag 4d": {"electrons_per_atom": 9.8, "centre_eV": -5.22, "lower_mark_eV": -6.5, "upper_mark_eV": -3.2}}, "states_at_the_fermi_level_per_eV_per_atom": 0.28, "mean_states_per_eV_per_atom_in_ranges_from_the_fermi_level": {"−1.5 to 0 eV": 0.32, "−0.3 to 0 eV": 0.29, "0 to 0.3 eV": 0.27, "0 to 1.5 eV": 0.26}, "shares_at_the_fermi_level_percent": {"Cu 3d": 25, "Ag 4d": 4, "the rest": 71}, "states_at_the_fermi_level_per_eV_per_atom_of_its_element": {"Cu 3d": 0.092, "Ag 4d": 0.048}}, "ground_state": {"method": "r²SCAN", "program": "our DFT code", "energy_above_hull_meV_per_atom": 81, "magnetic_order": "none"}, "notes_on_the_results": {"notes": ["Within 1.5 eV of the Fermi level the density of states, per eV and atom and averaged over about 0.1 eV, is highest (0.57) at the lower end of that range. Within 1.5 eV of the Fermi level it is lowest (0.25) at the upper end of that range.", "The rest of the states lies in shells that aren't named, such as most elements' outer s, or in no orbital, as between the atoms. At the Fermi level it is so large that the named shells are a poor description. Most metals' empty p shells aren't projected on, so their neighbours' counts and shares take in part of that weight.", "The remaining notes are on the crystal's structure and ground state.", "Another structure of this formula, one from OQMD in space group P4/nmm too but with its atoms arranged differently, lies 23 meV per atom below the crystal."]}, "run_times": {"this_property": ["Our DFT code, r²SCAN single point with density of states (8 atoms, 507 k-points, 2,880-point k-mesh for the density of states): 13 s on 16 vCPUs (AMD EPYC)."]}}